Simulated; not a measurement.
{"formula": "Al2GeSe", "space_group": "I-42d", "property": "point defect", "of": {"defect": "interstitial Ge"}, "method": {"name": "HSE06 supercell at one k-point, with the atoms held where r²SCAN left them after a search in PBEsol, and corrected for its size", "program": "VASP 6.6.1, with our DFT code for the band gap and the permittivities, and pydefect 0.10.1 for the correction", "known_error": "This sort of defect wasn't checked systematically, but donors' levels deeper than 0.1 eV were 0.3 eV from measured ones on average, and anion vacancies' 0.5 eV."}, "notes": ["Charges from +4 to −2 were calculated, in a supercell of 48 atoms whose images lie 10.7 Å apart. There, at one mean-value k-point, away from Γ, VASP relaxed 39 defect structures with PBEsol, and then, with r²SCAN, the best at each charge that the defect held. A relaxation stops, often at its first step in the second functional, once it is predicted to gain under 4 meV more in the first or 8 meV in the second, and that gain is counted. One that runs out of steps may have up to 50 meV left. The size correction (after Kumagai and Oba) uses a static permittivity of 12.1 to 12.4 by axis.", "VASP then ran HSE06 on six of the defect's structures and on the perfect cell, with the atoms held. Those are the states that were stable in r²SCAN or might become so, and the hybrid hasn't tested any other charge. The valence-band top is the perfect cell's highest level, moved by r²SCAN's step from its k-point to the true top, and the gap of 1.8 eV is HSE06's by our DFT code.", "Each charge's spin was chosen at a k-point that splits degenerate levels, and in PBEsol unless another came close there, so a higher one may be the true one. Only its likeliest places were calculated, so a lower one may have been missed. Only the nearest neighbours are listed, so longer bonds may be left out.", "The remaining notes are on the crystal's structure and ground state.", "The gap in r²SCAN is typically 20 to 30% too narrow, by our tests."], "caution": "Some of these results are doubtful; see the notes after them.", "structure": {"cell": {"a": 5.723, "c": 11.576}, "sites": [["Al", "8d", 0.2317, 0.25, 0.125], ["Ge", "4a", 0, 0, 0], ["Se", "4b", 0, 0, 0.5]], "relaxed_in": "r²SCAN", "starting_structure": "a calculated one from the Alexandria database"}, "values": {"host_band_gap_eV": 1.81, "stable_charges": [2, 1, 0, -2], "transition_levels": [{"charges": "+2/+1", "above_valence_band_eV": 0.83, "below_conduction_band_eV": 0.98}, {"charges": "+1/0", "above_valence_band_eV": 1.03, "below_conduction_band_eV": 0.78}, {"charges": "0/-2", "above_valence_band_eV": 1.63, "below_conduction_band_eV": 0.18}]}, "ground_state": {"method": "r²SCAN", "program": "our DFT code", "energy_above_hull_meV_per_atom": 13, "magnetic_order": "none"}, "notes_on_the_results": {"notes": ["As the Fermi level rises through the gap, the defect's charge goes from +2 to +1, then 0, then −2. (+2/+1) lies 0.83 eV above the valence-band top and 0.98 eV below the conduction-band bottom. (+1/0) lies 1.03 eV above the valence-band top and 0.78 eV below the conduction-band bottom. (0/−2) lies 1.63 eV above the valence-band top and 0.18 eV below the conduction-band bottom. It takes more than one electron at once (negative U), and there the charge −1 lies 0.22 eV higher.", "Counting from the valence-band top, the study from r²SCAN's energies, in the same gap, has (+2/+1) at 0.74 eV; (+1/0) at 1.02 eV; (0/−2) at 1.66 eV.", "At a charge of +2, it has 4 Al at 2.62 to 2.77 Å, 3 Ge at 2.66 to 2.90 Å and 3 Se at 2.89 to 3.19 Å. At a charge of +1, with one unpaired electron and 50% of the atoms' spin on one Ge, it has 4 Al at 2.54 to 2.67 Å, 3 Ge at 2.65 to 2.90 Å and 1 Se at 3.10 Å. At a charge of 0, it has 4 Al at 2.48 to 2.54 Å and 3 Ge at 2.70 to 2.88 Å. At a charge of −2, it has 3 Al at 2.36 to 2.46 Å and 1 Se at 2.47 Å, and one Se atom has moved 1.5 Å away from it.", "That near the conduction-band bottom, and at so high a charge, (0/−2) may not lie in the gap at all, given the error of the correction for the cell's size.", "The charge +1 is stable by only 0.10 eV, which is within this method's error, so it may not be stable at all."]}, "run_times": {"this_property": ["Our DFT code, r²SCAN single point (8 atoms, 75 k-points): 6 s on 4 vCPUs (AMD EPYC).", "Our DFT code, HSE06 single point with band energies (8 atoms, 75 k-points, bands at 6 k-points): 67 s on 16 vCPUs (AMD EPYC).", "Our DFT code, r²SCAN single point with band energies (8 atoms, 5×5×5 k-mesh, bands at 4 k-points): 7 s on 4 vCPUs (AMD EPYC).", "Our DFT code, r²SCAN DFPT Γ-point phonons, permittivity and Born charges with their ground state (8 atoms, 75 k-points, further k-points of its own for the field's response): 32 s on 16 vCPUs (AMD EPYC).", "pydefect, finite-size charge corrections, 41 runs: 2 to 4 s each on 4 vCPUs, summing to 92 s.", "Its runs, timed or not, include those on the perfect crystal, and the semilocal search for the defect's structures."]}}